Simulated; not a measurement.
{"series": "Selective deposition: a molecule's loss from a layer of BuPO₃H₂ [butylphosphonic acid] on each surface, by heat", "what_changes": "the surface", "about": "These values are gathered from the members' own records, and the series may have further members that aren't given here. A pair of members is compared in the methods that have both. The methods disagree on it if two put it in opposite orders, each by more than any stated margin, and it's otherwise too close to tell if one is within that margin. Signs are counted likewise. A percentage is null where the mean size is within the margin. Agreement between methods doesn't show that they're right.", "quantities": [{"quantity": "the energy of the fastest reaction's top, from the reactants, in eV", "methods_and_checks": ["Each member is the first loss from one small, full layer, of a molecule from its better-held half (or of the nearest pairs, for a disulfide). A molecule's going back as it came is left out of the losses by heat. Which sorts were searched depends on what lies near those molecules, such as a proton of the face's, so a difference between members may be their packings' doing. A lower path, or another reaction altogether, may exist. Plane-wave PAW DFT on slabs in the DFT code. Learned potentials proposed the structures, r²SCAN+rVV10 converged them, and any other method is a single point on those. Energies have no zero-point terms. The fastest of the searched reactions is taken for each member, by transition-state theory at 250 °C and 10 Pa, so its sort can change along the series. No rate can exceed the gas's collisions with a site. A star marks what is bound to the surface, and an amorphous face is one small patch, whose sites may not be typical. A product can fall back until its by-product leaves, or until a further step uses it up, which is assumed to take a second. An H atom that splits off an arriving molecule on a metal is assumed not to return. This method's transition states missed our check against measurements: r²SCAN+rVV10 put 18 of 19, mostly of small molecules on silicon and metals, lower against the gas than experiments do, and was off by 0.38 eV on average (76% of their mean size, or 3.7 decades in a rate at 250 °C), and rev-vdW-DF2 by 0.30 eV (59%). A second check judged r²SCAN+rVV10's mean errors by pass marks that we fixed beforehand. Its measurements are mostly of small molecules, and its desorptions mostly of weakly bound ones, near 200 K. The 55 free-energy barriers to desorption from metals were 22% off, mostly too high, which passes, but is no better than guessing one value for all (rev-vdW-DF2 was 30% off, mostly too low, and misses). Without Au and Ag r²SCAN+rVV10's error is 32%, which would miss. The 31 on bare oxides and graphite were 18% off, which passes (rev-vdW-DF2 was 29% off, and misses). The 20 prefactors of desorption were 1.5 decades off, mostly too high, which only just passes, but is no better than guessing one value for all. The 16 free-energy barriers to a first reaction on metals were 26% off, mostly too low, which misses (rev-vdW-DF2 was 26% off, mostly too low, and misses). The 14 free-energy barriers to a layer's decomposition on metals were 51% off, mostly too high, which misses, and is no better than guessing one value for all (rev-vdW-DF2 was 50% off, and misses). The worst was four times too high, in a perfect layer that left its fragments no free site, and 3 more layers gave no value. The 10 chances that a precursor reacts at a collision were 4.2 decades off, too high in 8, which misses, and is no better than guessing one value for all (rev-vdW-DF2 was 4.0 decades off, too high in 8, and misses). About half of those references are our estimates from the dose that saturates a face, whereas the calculation is for its best site. The 12 chances that H₂ or CH₄ reacts at a collision with a metal were 1.6 decades off, too high in 12, which passes (rev-vdW-DF2 was 1.0 decades off, too high in 10, and passes). The 43 full layers' densities were 27% off, which misses. On metals the outcome was right for 42 of 43 molecules that react on heating, and 18 of 27 that leave whole, which misses. Another 5 of its slowest cases hadn't ended. No rate was checked for a precursor of Mo, Ru or Hf, on a native oxide, or for any precursor on a layer. These are calculated steps on ideal slabs, and no forecast of whether or where a film grows, even where the methods agree. A rule that we built on such steps called 22 of 50 published cases of selective deposition rightly (44%), where always saying “no selectivity” gets 25."], "members": [{"member": "a disordered RuO₂ layer on Ru(0001), with 3.8 OH per nm² (a model of ruthenium's native oxide)", "note": "C₄H₁₀O₃P* → C₄H₁₀O₂P* + O*. In C₄H₁₀O₃P* → C₄H₁₀O₂P* + O* nothing was followed to the gas. Its products lie where the path ended, which may be far above their lowest places. So the molecule may decompose nearly as fast as it crosses that top. In PC₄H₉O₃* → C₄H₉* + PO₃* nothing was followed to the gas. Its products lie where the path ended, which may be far above their lowest places. So the molecule may decompose nearly as fast as it crosses that top. An acid's layer on a metal may also decompose by C–H scission, which wasn't searched, and so may go far sooner than this.", "r²SCAN+rVV10": 2.65, "optB88-vdW": 2.34}, {"member": "amorphous Al₂O₃ with 7.2 OH per nm²", "note": "BuPO₃H₂* → BuPO₃H₂. It's taken to be uphill all the way. No sound path was joined for this desorption, so a barrier above its products isn't ruled out. The layer is crowded, in that its weakest molecule gains 0.4 eV less than a lone one in r²SCAN+rVV10. Any one molecule's loss can relieve that, so a fast loss may only thin the layer."}, {"member": "amorphous MoO₃ with 4.1 OH per nm² (a model of molybdenum's native oxide)", "note": "BuPO₃H₂* → BuPO₃H₂. It's taken to be uphill all the way. No sound path was joined for this desorption, so a barrier above its products isn't ruled out. D3's coefficients for Mo switch near these structures, by a step of about 0.18 eV for each such atom, so HSE06-D3(BJ)'s values are less sure. The layer is crowded, in that its weakest molecule gains 0.4 eV less than a lone one in r²SCAN+rVV10. Any one molecule's loss can relieve that, so a fast loss may only thin the layer."}, {"member": "amorphous TiO₂ with 4.1 OH per nm²", "note": "BuPO₃H₂* → BuPO₃H₂. It's taken to be uphill all the way. No sound path was joined for this desorption, so a barrier above its products isn't ruled out. The layer is crowded, in that its weakest molecule gains 0.8 eV less than a lone one in r²SCAN+rVV10. Any one molecule's loss can relieve that, so a fast loss may only thin the layer."}, {"member": "amorphous WO₃ with 4.1 OH per nm² (a model of tungsten's native oxide)", "note": "C₄H₁₀O₃P* + H* → BuPO₃H₂. In r²SCAN+rVV10 its products lie 2.44 eV above that top, which can matter more to its rate. D3's coefficients for W switch near these structures, by a step of about 0.13 eV for each such atom, so HSE06-D3(BJ)'s values are less sure.", "r²SCAN+rVV10": 0.16, "rev-vdW-DF2": 0.15, "optB88-vdW": 0.16, "HSE06-D3(BJ)": 0.2, "ωB97M-V": 0.22}, {"member": "bare C54-TiSi₂(001)", "note": "C₄H₁₀O₃P* → C₄H₁₀O₂P* + O*. In C₄H₁₀O₃P* → C₄H₁₀O₂P* + O* nothing was followed to the gas. Its products lie where the path ended, which may be far above their lowest places. So the molecule may decompose nearly as fast as it crosses that top. In C₄H₁₀O₃P* → C₄H₉* + HO₃P* nothing was followed to the gas. Its products lie where the path ended, which may be far above their lowest places. So the molecule may decompose nearly as fast as it crosses that top. An acid's layer on a metal may also decompose by C–H scission, which wasn't searched, and so may go far sooner than this.", "r²SCAN+rVV10": 1.73, "rev-vdW-DF2": 1.5, "optB88-vdW": 1.59}, {"member": "bare Co(0001)", "note": "C₄H₁₀O₃P* → C₄H₁₀O₂P* + O*. Its cell is the wider one. In C₄H₁₀O₃P* → C₄H₁₀O₂P* + O* nothing was followed to the gas. Its products lie where the path ended, which may be far above their lowest places. So the molecule may decompose nearly as fast as it crosses that top. An acid's layer on a metal may also decompose by C–H scission, which wasn't searched, and so may go far sooner than this.", "r²SCAN+rVV10": 1.66, "rev-vdW-DF2": 1.45, "optB88-vdW": 1.56}, {"member": "bare Cu(111)", "note": "C₄H₁₀O₃P* → C₄H₁₀O₂P* + O*. Its cell is the wider one. In C₄H₁₀O₃P* → C₄H₁₀O₂P* + O* nothing was followed to the gas. Its products lie where the path ended, which may be far above their lowest places. So the molecule may decompose nearly as fast as it crosses that top. In C₄H₁₀O₃P* → C₄H₉* + HO₃P* nothing was followed to the gas. Its products lie where the path ended, which may be far above their lowest places. So the molecule may decompose nearly as fast as it crosses that top. An acid's layer on a metal may also decompose by C–H scission, which wasn't searched, and so may go far sooner than this. At the top of C₄H₁₀O₃P* → C₄H₉* + HO₃P* one of the face's Cu atoms is pulled 2.8 Å out of it. The top's energy includes that, so it isn't the reaction's on a flat face.", "r²SCAN+rVV10": 2.35, "rev-vdW-DF2": 2.26, "optB88-vdW": 2.34}, {"member": "bare Mo(110)", "note": "2 PC₄H₁₀O₃* → PC₄H₁₀O₂* + PC₄H₉O₃* + HO*. Its cell is the wider one. No result was reached for P–C scission, which might be fast. In 2 PC₄H₁₀O₃* → PC₄H₁₀O₂* + PC₄H₉O₃* + HO* nothing was followed to the gas. Its products lie where the path ended, which may be far above their lowest places. So the molecule may decompose nearly as fast as it crosses that top. An acid's layer on a metal may also decompose by C–H scission, which wasn't searched, and so may go far sooner than this.", "r²SCAN+rVV10": 1.62, "rev-vdW-DF2": 1.46, "optB88-vdW": 1.65}, {"member": "bare Pt(111)", "note": "C₄H₁₀O₃P* → C₄H₉O₃P + H*. In r²SCAN+rVV10 its products lie 2.33 eV above that top, which can matter more to its rate. Its cell is the wider one. An acid's layer on a metal may also decompose by P–O or C–H scission, which wasn't searched, and so may go far sooner than this.", "r²SCAN+rVV10": 0.86, "rev-vdW-DF2": 0.85, "optB88-vdW": 0.89}, {"member": "bare TiN(100)", "note": "2 PC₄H₁₀O₃* → PC₄H₁₀O₂* + PC₄H₉O₃* + HO*. Its cell is the wider one. In 2 PC₄H₁₀O₃* → PC₄H₁₀O₂* + PC₄H₉O₃* + HO* nothing was followed to the gas. Its products lie where the path ended, which may be far above their lowest places. So the molecule may decompose nearly as fast as it crosses that top. In PC₄H₁₀O₃* → C₄H₈ + PH₂O₃* nothing was followed to the gas. Its products lie where the path ended, which may be far above their lowest places. So the molecule may decompose nearly as fast as it crosses that top. An acid's layer on a metal may also decompose by C–H scission, which wasn't searched, and so may go far sooner than this.", "rev-vdW-DF2": 2.65, "optB88-vdW": 2.64}, {"member": "bare W(110)", "note": "PC₄H₁₁O₃* → PC₄H₁₀O₂* + HO*. Its top has no imaginary vibration among the atoms that were moved, so it's very flat, or needs more of the face to move. Its cell is the wider one. In PC₄H₁₁O₃* → PC₄H₁₀O₂* + HO* nothing was followed to the gas. Its products lie where the path ended, which may be far above their lowest places. So the molecule may decompose nearly as fast as it crosses that top. An acid's layer on a metal may also decompose by C–H scission, which wasn't searched, and so may go far sooner than this.", "rev-vdW-DF2": 0.52, "optB88-vdW": 0.62}, {"member": "bare cubic TaN(100), distorted", "note": "C₄H₁₀O₃P* → C₄H₁₀O₂P* + O*. In C₄H₁₀O₃P* → C₄H₁₀O₂P* + O* nothing was followed to the gas. Its products were reached by no joined path, and may still lie far above their lowest places. So the molecule may decompose nearly as fast as it crosses that top. An acid's layer on a metal may also decompose by C–H scission, which wasn't searched, and so may go far sooner than this. Our TaN(100) has only three planes, which may be too few. ", "r²SCAN+rVV10": 1.96, "optB88-vdW": 1.74}, {"member": "wurtzite CoO(0001) with 5.7 bridging OH per nm² (a model of cobalt's native oxide)", "note": "C₄H₉O₃P* + H* → C₄H₁₀ + O₃P*. The layer is crowded, in that its weakest molecule gains 0.6 eV less than a lone one in r²SCAN+rVV10. Any one molecule's loss can relieve that, so a fast loss may only thin the layer. On the cobalt oxide, rev-vdW-DF2 and optB88-vdW nearly close the slab's gap (to 0.1 and 0.2 eV, against 0.9 in r²SCAN+rVV10 and 2.6 in HSE06-D3(BJ)), so their values there deserve less trust. For two layers' loss by heat they put the products 0.4 to 1.1 eV (18 to 36%) below r²SCAN+rVV10's, where HSE06-D3(BJ) put them 0.3 eV above.", "r²SCAN+rVV10": 2.83, "rev-vdW-DF2": 2.81, "optB88-vdW": 2.81}]}, {"quantity": "the fastest reaction's effective free-energy barrier G at 250 °C, in eV, such that its rate for a site is (kT/h) exp(−G/kT)"}]}